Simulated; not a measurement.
{"property": "binding of a point defect to a dislocation", "host": "SiC", "host_structure": "4H", "dislocation": "basal 30° Shockley partial", "burgers_vector": "1/3⟨1-100⟩, 1.78 Å long", "line": "⟨11-20⟩", "glide_plane": "(0001)", "core": "C core", "form": "glide set, with its core atoms paired along the line", "defect": "Mo in place of Si", "series": ["Substitutes for Si, and its vacancy, at the basal 30° Shockley partial (C core) in 4H-SiC, by defect", "Mo in place of Si at the dislocations of 4H-SiC, by dislocation"], "definition": "The defect's energy in the perfect crystal less that at its best place found at the core, each over the same cell without it, so that a positive value means attraction. The defect is defined by the atoms added and removed, and may take any shape. The main value has the Fermi level at the middle of each method's own gap, and on each side the charge that HSE06 makes stable there, among those found. The cores' own bands keep their filling.", "cell": "A periodic cell of 896 atoms, 12.3 Å long along the line, has two straight dislocations of opposite sign, joined by a ribbon of single Shockley stacking fault. Each lies 17 Å from the nearest other, and the cell was strained to cancel its mean stress, except along the line. The two cores are chemically unlike. One dislocation takes the defect.", "method": "Plane-wave PAW DFT in our DFT code, at 0 K, with no vibrations or spin–orbit coupling. Every run has a cutoff of 330 eV (the middle of its fade, and below the program's default for many elements) and Gaussian smearing of 0.01 eV. r²SCAN relaxed the structures, at its own lattice. The values in HSE06 and a dielectric-dependent r²SCAN hybrid (15.1% exact exchange, which is 1/ε∞ in r²SCAN) are single points on those. Each supercell's energy follows our DFT code's search for lower electronic states, magnetic ones included. The reference is a perfect supercell of 896 atoms with the same length along the line. Forces are under 0.02 eV/Å, at the k-point (¼, ¼, ¼). Charged cells have Kumagai and Oba's correction, with r²SCAN's static permittivity (a mean of 10.0), and the two cells are aligned by the potential at the atoms farthest from the cores. A charge counts only where our own test finds its carriers bound to the defect, and not spread through the cell or along a core. A carrier that only a hybrid's own relaxation would trap is missed.", "search": "At the core the learned potential PET-MAD made 68 relaxations, from unlike sites and from random leaps. At each charge of the main search another learned potential relaxed 48 starts. DFT relaxed 26 structures: the lowest of those and some sites picked for their strain or bonding, and at other charges its own lowest and some with a bond opened. The perfect crystal was searched likewise, with 13 in DFT. At the charge 0 at the core, HSE06 was also run on a structure of higher spin (4 C at 2.02–2.11 Å, 1.5 Å from the core's middle), which in r²SCAN has 2 μB and lies 0.24 eV above the best. Each hybrid that ran at that charge takes the lower of the two, which in HSE06 and the dielectric-dependent r²SCAN hybrid is that structure.", "known_errors": "This kind of calculation missed its small check against measurements. In Si, r²SCAN binds neutral O 44% and neutral B 90% more strongly than measured, and neutral Au 53% more weakly, though measurements average over sites. A weaker check of sites, mostly against images of nitride alloys, passed with 9 of 10: in eight cases in GaN, AlN and diamond (four from one experiment) r²SCAN puts the solute on the observed side of the core, as its size alone would, and in GaN it picks the dislocation that gathers more Al, but not the one that gathers more Mg. Binding energies in other hosts, and the charge levels, are unchecked. In 15 repeats, a cell with 1.8 times the atoms changed r²SCAN's binding by 0.025 eV (3%) on average, and by up to 0.08 eV (20%) for a charged dopant in GaAs. In 5, a longer line changed it by 0.016 eV (1%) on average. In 29 random cases, two searches from different seeds, one twice as wide and neither with exchanges of atoms, gave main values within 0.05 eV in 25. For a vacancy and an interstitial in SiC they differed by 0.6 and 0.7 eV (19 and 66%). In 6 cases the energy at some charge differed by over 0.1 eV, so the other charges and the levels are less sure. On 67 bindings in 14 semiconductors, r²SCAN in VASP differed by 0.024 eV (2%) on average, and at most by 0.18 eV (43%), for Cu in InP. That leaves out five in which VASP ended in another spin state, and those in which it gave no value. In 58 tests of r²SCAN, PBEsol and RPBE on small cells, these settings gave forces within 0.5% of those at 600 eV with the default cores.", "doubts": ["Some of these results are doubtful; see the notes after them."], "charge": {"at_the_core": 0, "in_the_perfect_crystal": 0}, "binding_energy_eV": {"r²SCAN": 1.24, "HSE06": 0.99, "dielectric-dependent r²SCAN hybrid": 0.98}, "by_charge": {"+2": {"r²SCAN at the core": "4 C at 1.90–2.05 Å, 0.0 μB, but not stable while the clean core is neutral, so the core itself may hold these carriers", "r²SCAN in the perfect crystal": "4 C at 1.96 Å, 0.0 μB"}, "+1": {"r²SCAN at the core": "4 C at 1.82–2.06 Å, 1.0 μB", "r²SCAN in the perfect crystal": "4 C at 1.98–2.01 Å, 1.0 μB", "binding_eV": {"r²SCAN": 1.16}}, "0": {"r²SCAN at the core": "3 C at 1.82–2.07 Å, 0.0 μB", "r²SCAN in the perfect crystal": "4 C at 2.03–2.07 Å, 2.0 μB", "binding_eV": {"r²SCAN": 1.24, "HSE06": 0.99}}, "−1": {"r²SCAN at the core": "3 C at 1.83–2.06 Å, 1.0 μB", "r²SCAN in the perfect crystal": "4 C at 2.05–2.09 Å, 3.0 μB, and metastable, as freeing carriers to a band gains 0.10 eV"}, "−2": {"r²SCAN at the core": "4 C at 1.86–2.10 Å, 2.0 μB, but not stable while the clean core is neutral, so the core itself may hold these carriers", "r²SCAN in the perfect crystal": "4 C at 2.05–2.29 Å, 0.0 μB, and metastable, as freeing carriers to a band gains 0.68 eV"}}, "charge_levels": {"about": "Transitions between the charges that count, in eV above the perfect crystal's valence edge, so with no shallow, hydrogen-like ones. HSE06 has only the charges that r²SCAN makes stable, or nearly so, in or near its gap, at the core or in the crystal. The core's are given only within the window in which the clean core stays neutral, as judged by the clean array's bands and by opening a bond to trap two carriers. Here it's narrowed by a deeper trap, which separate runs found by relaxing a guest's charged form without the guest.", "r²SCAN": {"crystal's_gap": 2.61, "in_the_perfect_crystal": {"+2/+1": 0.33, "+1/0": 0.88}, "window": [0.44, 1.7], "at_the_core": {"+1/0": 0.81, "0/−1": 1.51}, "binding_eV_with_the_Fermi_level_at_the_window's_ends": [1.16, 1.42]}, "HSE06": {"crystal's_gap": 3.14, "in_the_perfect_crystal": {"+2/+1": 0.54, "+1/0": 1.19, "0/−1": 3.08}, "window": [0.46, 2.39], "at_the_core": {"+1/0": 1.03, "0/−1": 1.92}, "binding_eV_with_the_Fermi_level_at_the_window's_ends": [0.75, 1.46]}}, "by_place": {"about": "r²SCAN's binding at each unlike place that it relaxed, with the charge 0 there and in the perfect crystal. The crystal has hexagonal and cubic sites, and the reference is the lower, so a place of the other sort includes their difference.", "columns": ["x from the core's middle (Å)", "y", "the clean site's volume (% over the crystal's)", "nearest atoms", "binding (eV)"], "rows": [[1.2, 0.3, 1.2, "3 C at 1.82–2.07 Å, with 0 μB, for 2 in the crystal", 1.24], [-1.3, 0.3, -1.4, "3 C at 1.83–2.07 Å, with 0 μB, for 2 in the crystal", 1.14], [1.6, 0.3, 1.2, "4 C at 1.82–2.07 Å, with 0 μB, for 2 in the crystal", 1.07], [1.4, 0.3, 11.6, "4 C at 2.02–2.11 Å", 1.0], [-1.5, 0.3, 9.1, "4 C at 2.03–2.09 Å", 0.9], [-0.4, 2.7, 4.2, "4 C at 2.01–2.11 Å", 0.78], [-8.5, 7.8, -0.7, "4 C at 2.03–2.07 Å", 0.07, "between the dislocations"], [-4.4, 0.3, -3.1, "4 C at 1.97–2.07 Å", -0.19]]}, "structures_in_r²SCAN": {"about": "Of the main states. Atoms are given in Å from the guest, with z along the line, and at the core y normal to (0001). The crystal's nearest neighbours are 1.89 Å apart. A Löwdin charge depends on its basis, and suits only a comparison of the two places.", "clean_core": {"period_ang": 6.16, "in_6.16_ang_of_line": {"rings_of_3_4_5_or_7_atoms": {"5": 3}, "atoms_without_their_four_usual_neighbours": {"C bonded to 1 C and 3 Si": 2}}, "shortest_and_longest_bonds_ang": {"Si–C": [1.81, 1.98], "C–C": [1.74, 1.74]}, "least_and_greatest_bond_angle_deg": [89, 128]}, "at_the_core": {"ang_from_the_core's_middle": 1.3, "side": "level with its middle", "clean_site's_Voronoi_volume_percent_over_the_crystal's": 1.2, "clean_site's_neighbours": {"C": 4}, "electron's_potential_energy_at_the_clean_site_over_the_far_atoms'_eV": 0.17, "nearest_atoms": "3 C at 1.82–2.07 Å", "ang_off_its_site": 0.47, "host_atoms_that_moved_over_0.3_bonds": 1, "Lowdin_charge_e": 1.1, "moment_added_to_the_cell_muB": 0.0, "atoms": ["Mo 0.00 0.00 0.00", "C -1.36 -0.85 0.87", "C 0.06 1.98 -0.06", "C 1.41 -0.71 -1.34", "C 1.21 -0.70 1.85", "C -1.10 -0.69 -2.03", "Si 0.40 -0.02 -2.82", "Si -1.25 -2.67 0.71", "Si -1.77 2.52 -0.26", "Si -2.93 0.01 1.03", "Si 1.04 2.48 1.55", "Si 1.42 -2.56 -1.07", "Si 1.06 2.55 -1.59", "Si 3.07 0.01 -1.30", "C -0.33 -3.22 -0.86"]}, "in_the_perfect_crystal": {"nearest_atoms": "4 C at 2.03–2.07 Å", "ang_off_its_site": 0.09, "host_atoms_that_moved_over_0.3_bonds": 0, "Lowdin_charge_e": 0.96, "moment_added_to_the_cell_muB": 2.0, "guest's_Hirshfeld_moment_muB": 1.46, "relaxation_volume_from_the_cell's_pressure_ang3": 7.7, "atoms": ["Mo 0.00 0.00 0.00", "C 0.98 -0.59 -1.68", "C 0.98 -0.59 1.68", "C -1.95 -0.59 0.00", "C 0.00 2.07 0.00", "C 0.00 -3.02 0.00", "Si -1.82 -2.45 0.00", "Si 0.91 -2.45 -1.57", "Si 0.91 -2.45 1.58", "Si 0.00 0.09 -3.11", "Si 0.00 0.09 3.12", "Si -2.71 0.09 -1.56", "Si -2.71 0.09 1.56", "Si 2.71 0.09 -1.56", "Si 2.71 0.09 1.56", "Si -0.89 2.62 -1.55", "Si -0.89 2.62 1.55", "Si 1.79 2.62 0.00"]}}, "notes_on_the_results": {"doubts": ["The main value in HSE06 and the dielectric-dependent r²SCAN hybrid is for another structure at the core, which was relaxed with 2 μB, while r²SCAN's has 0."]}, "run_times": ["r²SCAN relaxation of the host alone in the dipole's cell, with a search for lower electronic states, in our DFT code (896 atoms): 552 s on 32 vCPUs (AMD EPYC).", "a search of a defect's sites and shapes, with the learned potential PET-MAD, 2 runs (896 atoms): 214 to 352 s each on 16 vCPUs (Intel Xeon).", "r²SCAN relaxation of the defect in the dipole's cell, with a search for lower electronic states, in our DFT code, 26 runs (896 atoms): 53 to 355 s each on one H100.", "relaxations with a learned potential, and not DFT, 10 runs (896 atoms): 9 to 24 s each on one shared H100.", "r²SCAN relaxation of the host after the guest has left, in the dipole's cell, with a search for lower electronic states, in our DFT code, 4 runs (896 atoms): 36 to 42 s each on one H100.", "HSE06 single point of the defect in the dipole's cell, with a search for lower electronic states, in our DFT code, 7 runs (896 atoms): 74 to 127 s each on one H100.", "HSE06 single point of the host alone in the dipole's cell, with a search for lower electronic states, in our DFT code (896 atoms): 57 s on one H200.", "r²SCAN relaxation of carriers that the clean core traps, in the dipole's cell, with a search for lower electronic states, in our DFT code, 2 runs (896 atoms): 652 to 792 s each on 32 vCPUs (AMD EPYC).", "HSE06 single point of carriers that the clean core traps, in the dipole's cell, with a search for lower electronic states, in our DFT code (896 atoms): 57 s on one H200.", "dielectric-dependent r²SCAN hybrid single point of the defect in the dipole's cell, with a search for lower electronic states, in our DFT code, 2 runs (896 atoms): 156 to 168 s each on one H100.", "dielectric-dependent r²SCAN hybrid single point of the host alone in the dipole's cell, with a search for lower electronic states, in our DFT code (896 atoms): 78 s on one H200.", "r²SCAN relaxation of the host alone in the perfect supercell, with a search for lower electronic states, in our DFT code (896 atoms): 455 s on 32 vCPUs (AMD EPYC).", "r²SCAN relaxation of the defect in the perfect supercell, with a search for lower electronic states, in our DFT code, 13 runs (896 atoms): 842 to 5,168 s each on 32 vCPUs (AMD EPYC).", "HSE06 single point of the defect in the perfect supercell, with a search for lower electronic states, in our DFT code, 3 runs (896 atoms): 71 to 145 s each on one H100.", "HSE06 single point of the host alone in the perfect supercell, with a search for lower electronic states, in our DFT code (896 atoms): 61 s on one H200.", "HSE06 single point of the defect in the perfect supercell, with a search for lower electronic states, in our DFT code (896 atoms): 161 s on one H200.", "dielectric-dependent r²SCAN hybrid single point of the defect in the perfect supercell, with a search for lower electronic states, in our DFT code (896 atoms): 93 s on one H100.", "dielectric-dependent r²SCAN hybrid single point of the host alone in the perfect supercell, with a search for lower electronic states, in our DFT code (896 atoms): 88 s on one H100."]}